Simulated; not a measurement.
{"material": "amorphous Ta₀.₆P₀.₄O₂.₅ on GaN", "family": "amorphous insulators on GaN and silicon carbide", "design": {"channel": "GaN", "host": "Ta", "guest": "P", "share": 0.4, "nitrogen": 0}, "what": "one periodic stack of amorphous Ta₀.₆P₀.₄O₂.₅ and GaN(0001), with two interfaces", "formula": "Ga120Ta18H18N120O84P12", "method": "Quenched from the melt with the learned potential PET-MAD, and partly relaxed in r²SCAN with the channel's inner planes held. The barriers use this stack's line-up, HSE06 edges for the channel, and dielectric-dependent PBE0 edges for the vibrating glass. The channel is two mirrored halves, whose backs are capped with hydrogen and face each other across a gap.", "check_against_measurements": {"summary": "Barriers for holes were compared with 18 photoemission values from three groups, mostly of simple oxides on GaN. A change of insulator within one group's values was 0.63 eV off, against 1.03 eV for predicting no change, but among the metal oxides alone it was hardly better than predicting no change. Barriers for electrons failed the same check (1.6 eV off, no better than no change), and oxynitrides, the interface's own dipole and the other properties are unchecked.", "properties": {"barrier for holes": {"bar": "missed, with an error in a change of 0.63 eV, where 0.5 was allowed and predicting no change gives 1.03", "least_change_taken_as_resolved": "0.65 eV"}}, "failed": {"barrier for electrons": "an error in a change of 1.63 eV, against a bar of 0.50 and 1.60 for predicting no change"}}, "known_limit": "Against 12 measured cases on GaN and SiC, ten of this method's conduction edges were within about 0.8 eV, as often high as low. MgO's was about 3 eV too low, and that of an oxide of Al and Ti 1.5 eV too high. So a change in the barrier for electrons between insulators was no better than predicting none.", "caveats": ["By our own rule, a cell is partly crystallised if its cations' strongest Bragg peak is over half a perfect crystal's. Glassy ones have 0.15 to 0.4 of it, and some lie between.", "The hybrid's gaps of these glasses can miss those of real films by about 2 eV either way. Silica's is 9.9 eV against a measured 8.9 (Afanas'ev and Stesmans, 2000), and MgO's barriers on GaN are 2.3 eV for holes and 0.1 for electrons, against a measured 1.2 and 2.8 (Supardan and colleagues, 2019)."], "against_photoemission": "This very pair wasn't compared. In the check's Ta₂O₅ on GaN, the insulator's conduction edge over the channel's valence edge is 0.78 eV above one group's measured value, and the barrier for holes is 0.44 eV above one group's measured value. This design may miss by another amount.", "quench_ps": 13.8, "partly_crystallised": false, "strongest_bragg_peak_of_the_cations": 0.3, "barriers_ev": {"electrons": 2.674, "holes": 0.473}, "r2scan_gap_at_one_k_point_ev": 1.726, "largest_force_left_ev_angstrom": 0.058, "structure_from_learned_potential": {"lattice_angstrom": [[9.567, 5.524, 0.0], [-9.567, 5.524, 0.0], [0.0, 0.0, 45.137]], "sites_fractional": [["Ga", 0.0031, 0.504, 0.6166], ["Ga", 0.1659, 0.8327, 0.6218], ["Ga", 0.0044, 0.0035, 0.6184], ["Ga", 0.1671, 0.334, 0.6221], ["Ga", 0.3316, 0.667, 0.6208], ["Ga", 0.3375, 0.1726, 0.6207], ["Ga", 0.5025, 0.5067, 0.6186], ["Ga", 0.6635, 0.853, 0.6226], ["Ga", 0.5094, 0.9964, 0.621], ["Ga", 0.6651, 0.3359, 0.6202], ["Ga", 0.8388, 0.6753, 0.6232], ["Ga", 0.8352, 0.1737, 0.6223], ["N", 0.1672, 0.6674, 0.6056], ["N", 0.3388, 0.0017, 0.6101], ["N", 0.1716, 0.1711, 0.6065], ["N", 0.3319, 0.5005, 0.6075], ["N", 0.4931, 0.8268, 0.6044], ["N", 0.5024, 0.3386, 0.6051], ["N", 0.6724, 0.6816, 0.6102], ["N", 0.8369, 0.0073, 0.6076], ["N", 0.6677, 0.1716, 0.6071], ["N", 0.8347, 0.5052, 0.6088], ["N", 0.0015, 0.834, 0.6063], ["N", 0.0019, 0.3373, 0.6067], ["Ga", 0.1679, 0.6675, 0.563], ["Ga", 0.3343, 0.0, 0.5649], ["Ga", 0.1679, 0.1679, 0.5636], ["Ga", 0.3324, 0.5, 0.5641], ["Ga", 0.4992, 0.8321, 0.5627], ["Ga", 0.5, 0.3335, 0.563], ["Ga", 0.6683, 0.67, 0.565], ["Ga", 0.8332, 0.0007, 0.5641], ["Ga", 0.6669, 0.1671, 0.564], ["Ga", 0.8328, 0.5009, 0.5639], ["Ga", 0.0002, 0.8327, 0.5637], ["Ga", 0.0002, 0.3328, 0.5635], ["N", 0.0, 0.5, 0.5499], ["N", 0.1667, 0.8333, 0.5499], ["N", 0.0, 0.0, 0.5499], ["N", 0.1667, 0.3333, 0.5499], ["N", 0.3333, 0.6667, 0.5499], ["N", 0.3333, 0.1667, 0.5499], ["N", 0.5, 0.5, 0.5499], ["N", 0.6667, 0.8333, 0.5499], ["N", 0.5, 0.0, 0.5499], ["N", 0.6667, 0.3333, 0.5499], ["N", 0.8333, 0.6667, 0.5499], ["N", 0.8333, 0.1667, 0.5499], ["Ga", 0.0, 0.5, 0.5065], ["Ga", 0.1667, 0.8333, 0.5065], ["Ga", 0.0, 0.0, 0.5065], ["Ga", 0.1667, 0.3333, 0.5065], ["Ga", 0.3333, 0.6667, 0.5065], ["Ga", 0.3333, 0.1667, 0.5065], ["Ga", 0.5, 0.5, 0.5065], ["Ga", 0.6667, 0.8333, 0.5065], ["Ga", 0.5, 0.0, 0.5065], ["Ga", 0.6667, 0.3333, 0.5065], ["Ga", 0.8333, 0.6667, 0.5065], ["Ga", 0.8333, 0.1667, 0.5065], ["N", 0.1667, 0.6667, 0.4924], ["N", 0.3333, 1.0, 0.4924], ["N", 0.1667, 0.1667, 0.4924], ["N", 0.3333, 0.5, 0.4924], ["N", 0.5, 0.8333, 0.4924], ["N", 0.5, 0.3333, 0.4924], ["N", 0.6667, 0.6667, 0.4924], ["N", 0.8333, 1.0, 0.4924], ["N", 0.6667, 0.1667, 0.4924], ["N", 0.8333, 0.5, 0.4924], ["N", 0.0, 0.8333, 0.4924], ["N", 1.0, 0.3333, 0.4924], ["Ga", 0.1667, 0.6667, 0.449], ["Ga", 0.3333, 1.0, 0.449], ["Ga", 0.1667, 0.1667, 0.449], ["Ga", 0.3333, 0.5, 0.449], ["Ga", 0.5, 0.8333, 0.449], ["Ga", 0.5, 0.3333, 0.449], ["Ga", 0.6667, 0.6667, 0.449], ["Ga", 0.8333, 1.0, 0.449], ["Ga", 0.6667, 0.1667, 0.449], ["Ga", 0.8333, 0.5, 0.449], ["Ga", 0.0, 0.8333, 0.449], ["Ga", 1.0, 0.3333, 0.449], ["N", 0.0, 0.5, 0.4348], ["N", 0.1667, 0.8333, 0.4348], ["N", 0.0, 0.0, 0.4348], ["N", 0.1667, 0.3333, 0.4348], ["N", 0.3333, 0.6667, 0.4348], ["N", 0.3333, 0.1667, 0.4348], ["N", 0.5, 0.5, 0.4348], ["N", 0.6667, 0.8333, 0.4348], ["N", 0.5, 0.0, 0.4348], ["N", 0.6667, 0.3333, 0.4348], ["N", 0.8333, 0.6667, 0.4348], ["N", 0.8333, 0.1667, 0.4348], ["Ga", 0.0, 0.5, 0.3915], ["Ga", 0.1667, 0.8333, 0.3915], ["Ga", 0.0, 0.0, 0.3915], ["Ga", 0.1667, 0.3333, 0.3915], ["Ga", 0.3333, 0.6667, 0.3915], ["Ga", 0.3333, 0.1667, 0.3915], ["Ga", 0.5, 0.5, 0.3915], ["Ga", 0.6667, 0.8333, 0.3915], ["Ga", 0.5, 0.0, 0.3915], ["Ga", 0.6667, 0.3333, 0.3915], ["Ga", 0.8333, 0.6667, 0.3915], ["Ga", 0.8333, 0.1667, 0.3915], ["N", 0.1667, 0.6667, 0.3773], ["N", 0.3333, 1.0, 0.3773], ["N", 0.1667, 0.1667, 0.3773], ["N", 0.3333, 0.5, 0.3773], ["N", 0.5, 0.8333, 0.3773], ["N", 0.5, 0.3333, 0.3773], ["N", 0.6667, 0.6667, 0.3773], ["N", 0.8333, 1.0, 0.3773], ["N", 0.6667, 0.1667, 0.3773], ["N", 0.8333, 0.5, 0.3773], ["N", 0.0, 0.8333, 0.3773], ["N", 1.0, 0.3333, 0.3773], ["H", 0.3333, 1.0, 0.3547], ["H", 0.1667, 0.1667, 0.3547], ["H", 0.3333, 0.5, 0.3547], ["H", 0.5, 0.8333, 0.3547], ["H", 0.6667, 0.6667, 0.3547], ["H", 0.6667, 0.1667, 0.3547], ["H", 0.8333, 0.5, 0.3547], ["H", 0.0, 0.8333, 0.3547], ["H", 1.0, 0.3333, 0.3547], ["Ga", 0.9924, 0.4951, 0.0003], ["Ga", 0.1702, 0.8316, 0.9999], ["Ga", 0.9935, 0.9933, 0.0027], ["Ga", 0.1621, 0.3267, 0.0006], ["Ga", 0.3212, 0.6496, 0.9969], ["Ga", 0.3284, 0.1648, 1.0], ["Ga", 0.4984, 0.4958, 0.005], ["Ga", 0.6643, 0.8252, 0.9996], ["Ga", 0.5014, 0.9998, 0.9979], ["Ga", 0.6575, 0.329, 0.0036], ["Ga", 0.8268, 0.6593, 0.0007], ["Ga", 0.8278, 0.1576, 0.0004], ["N", 0.1628, 0.6606, 0.0132], ["N", 0.3358, 0.0003, 0.0136], ["N", 0.1606, 0.1616, 0.0154], ["N", 0.3273, 0.4932, 0.0148], ["N", 0.4917, 0.824, 0.0104], ["N", 0.4908, 0.3261, 0.0165], ["N", 0.6671, 0.665, 0.0167], ["N", 0.826, 0.9919, 0.0153], ["N", 0.6645, 0.1635, 0.0146], ["N", 0.8283, 0.4963, 0.0156], ["N", 0.9988, 0.8257, 0.0132], ["N", 0.9944, 0.3279, 0.0133], ["Ga", 0.1667, 0.6659, 0.0569], ["Ga", 0.3345, 0.0008, 0.057], ["Ga", 0.1667, 0.1668, 0.058], ["Ga", 0.3319, 0.4997, 0.0579], ["Ga", 0.4985, 0.8318, 0.056], ["Ga", 0.4984, 0.3318, 0.0589], ["Ga", 0.6678, 0.6676, 0.0587], ["Ga", 0.8321, 0.9988, 0.058], ["Ga", 0.6664, 0.1657, 0.0577], ["Ga", 0.8332, 0.5002, 0.0582], ["Ga", 0.0001, 0.8318, 0.0573], ["Ga", 0.9991, 0.3325, 0.0572], ["N", 0.0, 0.5, 0.0717], ["N", 0.1667, 0.8333, 0.0717], ["N", 0.0, 0.0, 0.0717], ["N", 0.1667, 0.3333, 0.0717], ["N", 0.3333, 0.6667, 0.0717], ["N", 0.3333, 0.1667, 0.0717], ["N", 0.5, 0.5, 0.0717], ["N", 0.6667, 0.8333, 0.0717], ["N", 0.5, 0.0, 0.0717], ["N", 0.6667, 0.3333, 0.0717], ["N", 0.8333, 0.6667, 0.0717], ["N", 0.8333, 0.1667, 0.0717], ["Ga", 0.0, 0.5, 0.1151], ["Ga", 0.1667, 0.8333, 0.1151], ["Ga", 0.0, 0.0, 0.1151], ["Ga", 0.1667, 0.3333, 0.1151], ["Ga", 0.3333, 0.6667, 0.1151], ["Ga", 0.3333, 0.1667, 0.1151], ["Ga", 0.5, 0.5, 0.1151], ["Ga", 0.6667, 0.8333, 0.1151], ["Ga", 0.5, 0.0, 0.1151], ["Ga", 0.6667, 0.3333, 0.1151], ["Ga", 0.8333, 0.6667, 0.1151], ["Ga", 0.8333, 0.1667, 0.1151], ["N", 0.1667, 0.6667, 0.1293], ["N", 0.3333, 1.0, 0.1293], ["N", 0.1667, 0.1667, 0.1293], ["N", 0.3333, 0.5, 0.1293], ["N", 0.5, 0.8333, 0.1293], ["N", 0.5, 0.3333, 0.1293], ["N", 0.6667, 0.6667, 0.1293], ["N", 0.8333, 1.0, 0.1293], ["N", 0.6667, 0.1667, 0.1293], ["N", 0.8333, 0.5, 0.1293], ["N", 0.0, 0.8333, 0.1293], ["N", 1.0, 0.3333, 0.1293], ["Ga", 0.1667, 0.6667, 0.1726], ["Ga", 0.3333, 1.0, 0.1726], ["Ga", 0.1667, 0.1667, 0.1726], ["Ga", 0.3333, 0.5, 0.1726], ["Ga", 0.5, 0.8333, 0.1726], ["Ga", 0.5, 0.3333, 0.1726], ["Ga", 0.6667, 0.6667, 0.1726], ["Ga", 0.8333, 1.0, 0.1726], ["Ga", 0.6667, 0.1667, 0.1726], ["Ga", 0.8333, 0.5, 0.1726], ["Ga", 0.0, 0.8333, 0.1726], ["Ga", 1.0, 0.3333, 0.1726], ["N", 0.0, 0.5, 0.1868], ["N", 0.1667, 0.8333, 0.1868], ["N", 0.0, 0.0, 0.1868], ["N", 0.1667, 0.3333, 0.1868], ["N", 0.3333, 0.6667, 0.1868], ["N", 0.3333, 0.1667, 0.1868], ["N", 0.5, 0.5, 0.1868], ["N", 0.6667, 0.8333, 0.1868], ["N", 0.5, 0.0, 0.1868], ["N", 0.6667, 0.3333, 0.1868], ["N", 0.8333, 0.6667, 0.1868], ["N", 0.8333, 0.1667, 0.1868], ["Ga", 0.0, 0.5, 0.2302], ["Ga", 0.1667, 0.8333, 0.2302], ["Ga", 0.0, 0.0, 0.2302], ["Ga", 0.1667, 0.3333, 0.2302], ["Ga", 0.3333, 0.6667, 0.2302], ["Ga", 0.3333, 0.1667, 0.2302], ["Ga", 0.5, 0.5, 0.2302], ["Ga", 0.6667, 0.8333, 0.2302], ["Ga", 0.5, 0.0, 0.2302], ["Ga", 0.6667, 0.3333, 0.2302], ["Ga", 0.8333, 0.6667, 0.2302], ["Ga", 0.8333, 0.1667, 0.2302], ["N", 0.1667, 0.6667, 0.2443], ["N", 0.3333, 1.0, 0.2443], ["N", 0.1667, 0.1667, 0.2443], ["N", 0.3333, 0.5, 0.2443], ["N", 0.5, 0.8333, 0.2443], ["N", 0.5, 0.3333, 0.2443], ["N", 0.6667, 0.6667, 0.2443], ["N", 0.8333, 1.0, 0.2443], ["N", 0.6667, 0.1667, 0.2443], ["N", 0.8333, 0.5, 0.2443], ["N", 0.0, 0.8333, 0.2443], ["N", 1.0, 0.3333, 0.2443], ["H", 0.3333, 1.0, 0.2669], ["H", 0.1667, 0.1667, 0.2669], ["H", 0.3333, 0.5, 0.2669], ["H", 0.5, 0.8333, 0.2669], ["H", 0.6667, 0.6667, 0.2669], ["H", 0.6667, 0.1667, 0.2669], ["H", 0.8333, 0.5, 0.2669], ["H", 0.0, 0.8333, 0.2669], ["H", 1.0, 0.3333, 0.2669], ["O", 0.8723, 0.1877, 0.872], ["Ta", 0.1347, 0.1119, 0.9379], ["O", 0.1186, 0.4321, 0.9116], ["O", 0.4017, 0.3311, 0.7543], ["Ta", 0.7856, 0.4257, 0.939], ["O", 0.2545, 0.5746, 0.9581], ["O", 0.9908, 0.9989, 0.9624], ["Ta", 0.7645, 0.757, 0.848], ["O", 0.2987, 0.9078, 0.7002], ["O", 0.1666, 0.2856, 0.7845], ["O", 0.9001, 0.4596, 0.7568], ["O", 0.8545, 0.6697, 0.6649], ["P", 0.4483, 0.16, 0.8808], ["O", 0.1411, 0.9802, 0.9133], ["O", 0.4733, 0.3071, 0.8905], ["O", 0.8117, 0.9436, 0.6749], ["O", 0.1951, 0.9635, 0.8053], ["Ta", 0.7237, 0.3124, 0.7802], ["O", 0.5677, 0.8542, 0.7722], ["O", 0.0529, 0.4931, 0.6826], ["O", 0.7877, 0.5028, 0.9023], ["O", 0.2991, 0.1722, 0.9603], ["Ta", 0.1294, 0.9955, 0.8396], ["Ta", 0.685, 0.0451, 0.8651], ["O", 0.3258, 0.1006, 0.8585], ["O", 0.5835, 0.1686, 0.8696], ["O", 0.3745, 0.2188, 0.6611], ["P", 0.4783, 0.2897, 0.7333], ["O", 0.7887, 0.6112, 0.7189], ["O", 0.1195, 0.3679, 0.7269], ["O", 0.2985, 0.6999, 0.7229], ["P", 0.6831, 0.0897, 0.9393], ["O", 0.3373, 0.583, 0.7719], ["O", 0.5199, 0.5259, 0.9656], ["O", 0.6188, 0.6584, 0.7543], ["O", 0.9487, 0.8625, 0.7039], ["Ta", 0.464, 0.6998, 0.7393], ["O", 0.7453, 0.5423, 0.7786], ["O", 0.8456, 0.6304, 0.8399], ["O", 0.8356, 0.1726, 0.7137], ["O", 0.0467, 0.9923, 0.6573], ["P", 0.2159, 0.4495, 0.9369], ["O", 0.5459, 0.0342, 0.9574], ["O", 0.733, 0.1593, 0.7685], ["O", 0.7982, 0.1036, 0.9607], ["O", 0.3757, 0.1364, 0.7227], ["O", 0.0622, 0.371, 0.8356], ["Ta", 0.1931, 0.7812, 0.8143], ["P", 0.5065, 0.355, 0.67], ["O", 0.1312, 0.7684, 0.6589], ["Ta", 0.5618, 0.0019, 0.7879], ["O", 0.7813, 0.6295, 0.9585], ["P", 0.3734, 0.7496, 0.8738], ["Ta", 0.2335, 0.8724, 0.9204], ["O", 0.6742, 0.7854, 0.9594], ["O", 0.4288, 0.6534, 0.8818], ["O", 0.5545, 0.1928, 0.797], ["O", 0.8412, 0.3616, 0.8161], ["Ta", 0.6938, 0.0311, 0.6915], ["O", 0.9474, 0.4888, 0.9607], ["Ta", 0.26, 0.4012, 0.756], ["P", 0.9619, 0.9878, 0.6844], ["O", 0.4084, 0.537, 0.7204], ["Ta", 0.4567, 0.4859, 0.8866], ["O", 0.2846, 0.3898, 0.8681], ["P", 0.8984, 0.7035, 0.6969], ["P", 0.4164, 0.0165, 0.7182], ["O", 0.148, 0.3146, 0.9587], ["Ta", 0.201, 0.6904, 0.6877], ["O", 0.5939, 0.578, 0.8582], ["O", 0.3252, 0.6833, 0.6609], ["O", 0.3787, 0.879, 0.806], ["O", 0.6187, 0.6119, 0.9167], ["O", 0.8458, 0.2032, 0.6619], ["O", 0.071, 0.1792, 0.9075], ["O", 0.0985, 0.1481, 0.8498], ["O", 0.6689, 0.0461, 0.8234], ["O", 0.031, 0.1184, 0.7023], ["O", 0.8659, 0.774, 0.8845], ["Ta", 0.9274, 0.6443, 0.877], ["O", 0.5092, 0.3758, 0.7039], ["O", 0.0247, 0.6936, 0.7113], ["O", 0.6347, 0.349, 0.964], ["O", 0.94, 0.8999, 0.8303], ["O", 0.1143, 0.8161, 0.8519], ["O", 0.6887, 0.7131, 0.8067], ["O", 0.6621, 0.0046, 0.9119], ["O", 0.224, 0.8505, 0.9607], ["Ta", 0.9362, 0.6392, 0.7543], ["O", 0.5507, 0.0858, 0.6987], ["O", 0.3984, 0.0559, 0.9073], ["O", 0.6113, 0.9601, 0.6507], ["O", 0.6163, 0.3098, 0.7429], ["O", 0.1054, 0.7427, 0.774], ["O", 0.3444, 0.4487, 0.9247], ["O", 0.9651, 0.4947, 0.8623], ["O", 0.5071, 0.4858, 0.6589], ["O", 0.0693, 0.5761, 0.8118], ["O", 0.5947, 0.8668, 0.7129], ["P", 0.6464, 0.6405, 0.9491], ["O", 0.1354, 0.3149, 0.6615], ["O", 0.2615, 0.6952, 0.8498], ["Ta", 0.0797, 0.2768, 0.8718], ["Ta", 0.0144, 0.304, 0.692], ["O", 0.6383, 0.3509, 0.6608], ["O", 0.4448, 0.9853, 0.7489], ["O", 0.4853, 0.8949, 0.8647], ["O", 0.7406, 0.2428, 0.9275], ["P", 0.9837, 0.4496, 0.8315], ["O", 0.0662, 0.7179, 0.9088], ["P", 0.725, 0.6761, 0.777], ["O", 0.8776, 0.779, 0.7672], ["O", 0.7207, 0.8939, 0.862], ["O", 0.322, 0.7756, 0.9042]]}, "structure_after_r2scan": {"lattice_angstrom": [[9.567, 5.524, 0.0], [-9.567, 5.524, 0.0], [0.0, 0.0, 45.137]], "sites_fractional": [["Ga", 0.0068, 0.5052, 0.6185], ["Ga", 0.1687, 0.8325, 0.6222], ["Ga", 0.0073, 0.0033, 0.6187], ["Ga", 0.1695, 0.3339, 0.6223], ["Ga", 0.3346, 0.6675, 0.6208], ["Ga", 0.3393, 0.1722, 0.6212], ["Ga", 0.5044, 0.5066, 0.6189], ["Ga", 0.6664, 0.8523, 0.6227], ["Ga", 0.5132, 0.9963, 0.6217], ["Ga", 0.6676, 0.3362, 0.6205], ["Ga", 0.8417, 0.6749, 0.6238], ["Ga", 0.8379, 0.1735, 0.6229], ["N", 0.1699, 0.6673, 0.6057], ["N", 0.3416, 0.0021, 0.6103], ["N", 0.1741, 0.1711, 0.6065], ["N", 0.3346, 0.5006, 0.6074], ["N", 0.4964, 0.8279, 0.6045], ["N", 0.5045, 0.3385, 0.6052], ["N", 0.6751, 0.6807, 0.6102], ["N", 0.8403, 0.0074, 0.6077], ["N", 0.6705, 0.1718, 0.6075], ["N", 0.8375, 0.5054, 0.609], ["N", 0.0037, 0.8335, 0.6065], ["N", 0.0044, 0.3383, 0.6071], ["Ga", 0.1678, 0.6671, 0.5633], ["Ga", 0.3348, 0.0001, 0.5653], ["Ga", 0.1683, 0.1681, 0.5638], ["Ga", 0.3327, 0.5, 0.5643], ["Ga", 0.4993, 0.8323, 0.5629], ["Ga", 0.5001, 0.3335, 0.5632], ["Ga", 0.6688, 0.6701, 0.5652], ["Ga", 0.8338, 0.001, 0.5644], ["Ga", 0.6671, 0.1672, 0.5643], ["Ga", 0.8337, 0.501, 0.5644], ["Ga", 0.0004, 0.8326, 0.5639], ["Ga", 0.0006, 0.3334, 0.564], ["N", 0.0, 0.5, 0.5499], ["N", 0.1667, 0.8333, 0.5499], ["N", 0.0, 0.0, 0.5499], ["N", 0.1667, 0.3333, 0.5499], ["N", 0.3333, 0.6667, 0.5499], ["N", 0.3333, 0.1667, 0.5499], ["N", 0.5, 0.5, 0.5499], ["N", 0.6667, 0.8333, 0.5499], ["N", 0.5, 0.0, 0.5499], ["N", 0.6667, 0.3333, 0.5499], ["N", 0.8333, 0.6667, 0.5499], ["N", 0.8333, 0.1667, 0.5499], ["Ga", 0.0, 0.5, 0.5065], ["Ga", 0.1667, 0.8333, 0.5065], ["Ga", 0.0, 0.0, 0.5065], ["Ga", 0.1667, 0.3333, 0.5065], ["Ga", 0.3333, 0.6667, 0.5065], ["Ga", 0.3333, 0.1667, 0.5065], ["Ga", 0.5, 0.5, 0.5065], ["Ga", 0.6667, 0.8333, 0.5065], ["Ga", 0.5, 0.0, 0.5065], ["Ga", 0.6667, 0.3333, 0.5065], ["Ga", 0.8333, 0.6667, 0.5065], ["Ga", 0.8333, 0.1667, 0.5065], ["N", 0.1667, 0.6667, 0.4924], ["N", 0.3333, 1.0, 0.4924], ["N", 0.1667, 0.1667, 0.4924], ["N", 0.3333, 0.5, 0.4924], ["N", 0.5, 0.8333, 0.4924], ["N", 0.5, 0.3333, 0.4924], ["N", 0.6667, 0.6667, 0.4924], ["N", 0.8333, 1.0, 0.4924], ["N", 0.6667, 0.1667, 0.4924], ["N", 0.8333, 0.5, 0.4924], ["N", 0.0, 0.8333, 0.4924], ["N", 1.0, 0.3333, 0.4924], ["Ga", 0.1667, 0.6667, 0.449], ["Ga", 0.3333, 1.0, 0.449], ["Ga", 0.1667, 0.1667, 0.449], ["Ga", 0.3333, 0.5, 0.449], ["Ga", 0.5, 0.8333, 0.449], ["Ga", 0.5, 0.3333, 0.449], ["Ga", 0.6667, 0.6667, 0.449], ["Ga", 0.8333, 1.0, 0.449], ["Ga", 0.6667, 0.1667, 0.449], ["Ga", 0.8333, 0.5, 0.449], ["Ga", 0.0, 0.8333, 0.449], ["Ga", 1.0, 0.3333, 0.449], ["N", 0.0, 0.5, 0.4348], ["N", 0.1667, 0.8333, 0.4348], ["N", 0.0, 0.0, 0.4348], ["N", 0.1667, 0.3333, 0.4348], ["N", 0.3333, 0.6667, 0.4348], ["N", 0.3333, 0.1667, 0.4348], ["N", 0.5, 0.5, 0.4348], ["N", 0.6667, 0.8333, 0.4348], ["N", 0.5, 0.0, 0.4348], ["N", 0.6667, 0.3333, 0.4348], ["N", 0.8333, 0.6667, 0.4348], ["N", 0.8333, 0.1667, 0.4348], ["Ga", 0.0, 0.5, 0.3915], ["Ga", 0.1667, 0.8333, 0.3915], ["Ga", 0.0, 0.0, 0.3915], ["Ga", 0.1667, 0.3333, 0.3915], ["Ga", 0.3333, 0.6667, 0.3915], ["Ga", 0.3333, 0.1667, 0.3915], ["Ga", 0.5, 0.5, 0.3915], ["Ga", 0.6667, 0.8333, 0.3915], ["Ga", 0.5, 0.0, 0.3915], ["Ga", 0.6667, 0.3333, 0.3915], ["Ga", 0.8333, 0.6667, 0.3915], ["Ga", 0.8333, 0.1667, 0.3915], ["N", 0.1667, 0.6667, 0.3773], ["N", 0.3333, 1.0, 0.3773], ["N", 0.1667, 0.1667, 0.3773], ["N", 0.3333, 0.5, 0.3773], ["N", 0.5, 0.8333, 0.3773], ["N", 0.5, 0.3333, 0.3773], ["N", 0.6667, 0.6667, 0.3773], ["N", 0.8333, 1.0, 0.3773], ["N", 0.6667, 0.1667, 0.3773], ["N", 0.8333, 0.5, 0.3773], ["N", 0.0, 0.8333, 0.3773], ["N", 1.0, 0.3333, 0.3773], ["H", 0.3333, 1.0, 0.3547], ["H", 0.1667, 0.1667, 0.3547], ["H", 0.3333, 0.5, 0.3547], ["H", 0.5, 0.8333, 0.3547], ["H", 0.6667, 0.6667, 0.3547], ["H", 0.6667, 0.1667, 0.3547], ["H", 0.8333, 0.5, 0.3547], ["H", 0.0, 0.8333, 0.3547], ["H", 1.0, 0.3333, 0.3547], ["Ga", 0.9928, 0.497, 0.0003], ["Ga", 0.1713, 0.8339, 0.9998], ["Ga", 0.9946, 0.9958, 0.0021], ["Ga", 0.1626, 0.3293, 0.0005], ["Ga", 0.322, 0.6523, 0.9968], ["Ga", 0.3289, 0.167, 0.9996], ["Ga", 0.4985, 0.4979, 0.0047], ["Ga", 0.6648, 0.8275, 0.9996], ["Ga", 0.5014, 0.0019, 0.9977], ["Ga", 0.6582, 0.331, 0.0035], ["Ga", 0.8271, 0.6615, 0.0006], ["Ga", 0.8282, 0.1596, 0.0003], ["N", 0.1635, 0.6626, 0.0133], ["N", 0.3368, 0.0029, 0.0136], ["N", 0.1611, 0.1639, 0.0153], ["N", 0.3278, 0.4954, 0.0148], ["N", 0.4927, 0.8266, 0.0105], ["N", 0.4914, 0.3284, 0.0164], ["N", 0.6676, 0.667, 0.0167], ["N", 0.8271, 0.994, 0.0151], ["N", 0.665, 0.1653, 0.0146], ["N", 0.8287, 0.4986, 0.0157], ["N", 0.9994, 0.828, 0.013], ["N", 0.9948, 0.3297, 0.0134], ["Ga", 0.1667, 0.6662, 0.0568], ["Ga", 0.3348, 0.0013, 0.0569], ["Ga", 0.1667, 0.167, 0.0578], ["Ga", 0.3319, 0.4998, 0.0577], ["Ga", 0.4985, 0.8321, 0.0558], ["Ga", 0.4982, 0.332, 0.0587], ["Ga", 0.6679, 0.6677, 0.0587], ["Ga", 0.8322, 0.999, 0.0578], ["Ga", 0.6664, 0.1659, 0.0576], ["Ga", 0.8331, 0.5005, 0.0581], ["Ga", 0.0, 0.8321, 0.0571], ["Ga", 0.9991, 0.3327, 0.0571], ["N", 0.0, 0.5, 0.0717], ["N", 0.1667, 0.8333, 0.0717], ["N", 0.0, 0.0, 0.0717], ["N", 0.1667, 0.3333, 0.0717], ["N", 0.3333, 0.6667, 0.0717], ["N", 0.3333, 0.1667, 0.0717], ["N", 0.5, 0.5, 0.0717], ["N", 0.6667, 0.8333, 0.0717], ["N", 0.5, 0.0, 0.0717], ["N", 0.6667, 0.3333, 0.0717], ["N", 0.8333, 0.6667, 0.0717], ["N", 0.8333, 0.1667, 0.0717], ["Ga", 0.0, 0.5, 0.1151], ["Ga", 0.1667, 0.8333, 0.1151], ["Ga", 0.0, 0.0, 0.1151], ["Ga", 0.1667, 0.3333, 0.1151], ["Ga", 0.3333, 0.6667, 0.1151], ["Ga", 0.3333, 0.1667, 0.1151], ["Ga", 0.5, 0.5, 0.1151], ["Ga", 0.6667, 0.8333, 0.1151], ["Ga", 0.5, 0.0, 0.1151], ["Ga", 0.6667, 0.3333, 0.1151], ["Ga", 0.8333, 0.6667, 0.1151], ["Ga", 0.8333, 0.1667, 0.1151], ["N", 0.1667, 0.6667, 0.1293], ["N", 0.3333, 1.0, 0.1293], ["N", 0.1667, 0.1667, 0.1293], ["N", 0.3333, 0.5, 0.1293], ["N", 0.5, 0.8333, 0.1293], ["N", 0.5, 0.3333, 0.1293], ["N", 0.6667, 0.6667, 0.1293], ["N", 0.8333, 1.0, 0.1293], ["N", 0.6667, 0.1667, 0.1293], ["N", 0.8333, 0.5, 0.1293], ["N", 0.0, 0.8333, 0.1293], ["N", 1.0, 0.3333, 0.1293], ["Ga", 0.1667, 0.6667, 0.1726], ["Ga", 0.3333, 1.0, 0.1726], ["Ga", 0.1667, 0.1667, 0.1726], ["Ga", 0.3333, 0.5, 0.1726], ["Ga", 0.5, 0.8333, 0.1726], ["Ga", 0.5, 0.3333, 0.1726], ["Ga", 0.6667, 0.6667, 0.1726], ["Ga", 0.8333, 1.0, 0.1726], ["Ga", 0.6667, 0.1667, 0.1726], ["Ga", 0.8333, 0.5, 0.1726], ["Ga", 0.0, 0.8333, 0.1726], ["Ga", 1.0, 0.3333, 0.1726], ["N", 0.0, 0.5, 0.1868], ["N", 0.1667, 0.8333, 0.1868], ["N", 0.0, 0.0, 0.1868], ["N", 0.1667, 0.3333, 0.1868], ["N", 0.3333, 0.6667, 0.1868], ["N", 0.3333, 0.1667, 0.1868], ["N", 0.5, 0.5, 0.1868], ["N", 0.6667, 0.8333, 0.1868], ["N", 0.5, 0.0, 0.1868], ["N", 0.6667, 0.3333, 0.1868], ["N", 0.8333, 0.6667, 0.1868], ["N", 0.8333, 0.1667, 0.1868], ["Ga", 0.0, 0.5, 0.2302], ["Ga", 0.1667, 0.8333, 0.2302], ["Ga", 0.0, 0.0, 0.2302], ["Ga", 0.1667, 0.3333, 0.2302], ["Ga", 0.3333, 0.6667, 0.2302], ["Ga", 0.3333, 0.1667, 0.2302], ["Ga", 0.5, 0.5, 0.2302], ["Ga", 0.6667, 0.8333, 0.2302], ["Ga", 0.5, 0.0, 0.2302], ["Ga", 0.6667, 0.3333, 0.2302], ["Ga", 0.8333, 0.6667, 0.2302], ["Ga", 0.8333, 0.1667, 0.2302], ["N", 0.1667, 0.6667, 0.2443], ["N", 0.3333, 1.0, 0.2443], ["N", 0.1667, 0.1667, 0.2443], ["N", 0.3333, 0.5, 0.2443], ["N", 0.5, 0.8333, 0.2443], ["N", 0.5, 0.3333, 0.2443], ["N", 0.6667, 0.6667, 0.2443], ["N", 0.8333, 1.0, 0.2443], ["N", 0.6667, 0.1667, 0.2443], ["N", 0.8333, 0.5, 0.2443], ["N", 0.0, 0.8333, 0.2443], ["N", 1.0, 0.3333, 0.2443], ["H", 0.3333, 1.0, 0.2669], ["H", 0.1667, 0.1667, 0.2669], ["H", 0.3333, 0.5, 0.2669], ["H", 0.5, 0.8333, 0.2669], ["H", 0.6667, 0.6667, 0.2669], ["H", 0.6667, 0.1667, 0.2669], ["H", 0.8333, 0.5, 0.2669], ["H", 0.0, 0.8333, 0.2669], ["H", 1.0, 0.3333, 0.2669], ["O", 0.8735, 0.1928, 0.8717], ["Ta", 0.1349, 0.1183, 0.9376], ["O", 0.1199, 0.4393, 0.9119], ["O", 0.3986, 0.323, 0.7541], ["Ta", 0.7863, 0.4309, 0.9393], ["O", 0.2586, 0.5799, 0.958], ["O", 0.9918, 0.0016, 0.9619], ["Ta", 0.7662, 0.7635, 0.849], ["O", 0.3138, 0.9103, 0.6985], ["O", 0.1761, 0.2972, 0.7863], ["O", 0.9063, 0.4615, 0.7582], ["O", 0.8618, 0.6706, 0.6655], ["P", 0.4514, 0.1676, 0.8808], ["O", 0.144, 0.9894, 0.9123], ["O", 0.4756, 0.3144, 0.8904], ["O", 0.8254, 0.9457, 0.6759], ["O", 0.1952, 0.9653, 0.8058], ["Ta", 0.7261, 0.3182, 0.7816], ["O", 0.5776, 0.8596, 0.7729], ["O", 0.0614, 0.4919, 0.6823], ["O", 0.7858, 0.5078, 0.9027], ["O", 0.2985, 0.1751, 0.9602], ["Ta", 0.1319, 0.0, 0.8403], ["Ta", 0.6859, 0.0516, 0.8654], ["O", 0.3303, 0.108, 0.8582], ["O", 0.5871, 0.1766, 0.8699], ["O", 0.3781, 0.22, 0.6613], ["P", 0.4826, 0.2894, 0.7334], ["O", 0.8008, 0.6172, 0.7196], ["O", 0.1299, 0.3699, 0.7274], ["O", 0.3095, 0.7016, 0.7227], ["P", 0.6844, 0.0953, 0.9393], ["O", 0.3478, 0.5885, 0.7725], ["O", 0.5203, 0.5299, 0.9655], ["O", 0.6334, 0.6668, 0.7548], ["O", 0.9677, 0.8657, 0.7039], ["Ta", 0.4758, 0.7033, 0.7405], ["O", 0.7531, 0.5457, 0.7797], ["O", 0.8467, 0.6366, 0.8412], ["O", 0.8483, 0.1694, 0.7145], ["O", 0.0572, 0.995, 0.6571], ["P", 0.2171, 0.454, 0.9369], ["O", 0.5471, 0.0385, 0.9574], ["O", 0.7393, 0.1676, 0.7691], ["O", 0.7994, 0.1085, 0.9607], ["O", 0.3852, 0.1363, 0.7219], ["O", 0.0638, 0.3823, 0.8359], ["Ta", 0.1988, 0.7882, 0.8145], ["P", 0.5098, 0.3562, 0.6703], ["O", 0.1357, 0.7641, 0.6589], ["Ta", 0.5692, 0.0074, 0.7878], ["O", 0.7809, 0.6319, 0.9585], ["P", 0.3736, 0.7558, 0.8735], ["Ta", 0.2347, 0.8802, 0.9206], ["O", 0.6756, 0.7895, 0.9596], ["O", 0.4291, 0.6602, 0.882], ["O", 0.5546, 0.1937, 0.7967], ["O", 0.8369, 0.3648, 0.8184], ["Ta", 0.7054, 0.0317, 0.6918], ["O", 0.9478, 0.4912, 0.9609], ["Ta", 0.2692, 0.4051, 0.7569], ["P", 0.9764, 0.9904, 0.6849], ["O", 0.4209, 0.5398, 0.7219], ["Ta", 0.4572, 0.4915, 0.8864], ["O", 0.2861, 0.3965, 0.8678], ["P", 0.9103, 0.7048, 0.6973], ["P", 0.4291, 0.019, 0.7172], ["O", 0.1483, 0.3192, 0.9588], ["Ta", 0.2109, 0.6909, 0.6882], ["O", 0.5937, 0.5843, 0.8581], ["O", 0.3333, 0.6822, 0.6609], ["O", 0.3839, 0.8845, 0.8055], ["O", 0.6189, 0.6181, 0.9167], ["O", 0.8541, 0.2045, 0.6625], ["O", 0.0718, 0.1868, 0.9073], ["O", 0.1016, 0.1548, 0.8499], ["O", 0.6718, 0.052, 0.8237], ["O", 0.0474, 0.1206, 0.7028], ["O", 0.8643, 0.7799, 0.8859], ["Ta", 0.9281, 0.6517, 0.8784], ["O", 0.5134, 0.3765, 0.7042], ["O", 0.0344, 0.6906, 0.7115], ["O", 0.6346, 0.3509, 0.964], ["O", 0.9425, 0.9064, 0.8315], ["O", 0.1177, 0.8234, 0.8533], ["O", 0.6962, 0.7181, 0.8073], ["O", 0.6635, 0.0095, 0.912], ["O", 0.2293, 0.8577, 0.961], ["Ta", 0.9467, 0.642, 0.7552], ["O", 0.5656, 0.092, 0.6985], ["O", 0.4011, 0.0642, 0.9074], ["O", 0.6197, 0.9607, 0.6508], ["O", 0.6219, 0.3159, 0.7435], ["O", 0.1206, 0.747, 0.7733], ["O", 0.3437, 0.4497, 0.9246], ["O", 0.9652, 0.4996, 0.8645], ["O", 0.5104, 0.4867, 0.6592], ["O", 0.0575, 0.585, 0.8134], ["O", 0.6037, 0.8687, 0.7132], ["P", 0.6468, 0.6447, 0.9491], ["O", 0.1443, 0.3145, 0.6617], ["O", 0.2634, 0.6994, 0.8491], ["Ta", 0.0812, 0.2834, 0.8713], ["Ta", 0.025, 0.3044, 0.6927], ["O", 0.6414, 0.3517, 0.6609], ["O", 0.4546, 0.9856, 0.7479], ["O", 0.4843, 0.9017, 0.8645], ["O", 0.7411, 0.2478, 0.9275], ["P", 0.9804, 0.457, 0.8332], ["O", 0.0637, 0.7254, 0.9108], ["P", 0.7366, 0.6812, 0.7781], ["O", 0.8903, 0.7823, 0.7688], ["O", 0.7184, 0.8982, 0.8622], ["O", 0.3166, 0.7796, 0.9034]]}, "definitions": "The barrier for holes is the channel's valence edge less the insulator's, and that for electrons is the insulator's conduction edge less the channel's. By our own rule, the glass's valence edge passes over one filled level for every 20 anions, which in oxides usually puts it 0.2 to 0.7 eV under the highest, and with nitrogen can put it further. Its conduction edge passes over up to as many empty levels that are spread over fewer than ten atoms.", "run_times": ["r²SCAN and HSE06 on the channel's crystal (4 atoms): 11 s on 16 vCPUs (Intel Xeon).", "melt, quench and vibrations of the glass with PET-MAD, 6 runs (105 atoms): 2,458 to 2,575 s each on 4 vCPUs (AMD EPYC).", "r²SCAN relaxation of the glass in the DFT code, 6 runs (105 atoms): 384 to 1,016 s each on 16 vCPUs (AMD EPYC, Intel Xeon).", "levels of the glass in the DFT code, once with HSE06 and twice with dielectric-dependent PBE0, 6 runs (105 atoms): 274 to 601 s each on 16 vCPUs (AMD EPYC, Intel Xeon).", "melt and quench of the insulator on the channel with PET-MAD, 10 runs (282 atoms): 1,013 to 1,696 s each on 16 vCPUs (AMD EPYC, Intel Xeon).", "r²SCAN relaxation of the stack in the DFT code, 10 runs (372 atoms): 425 to 1,345 s each on 16 vCPUs (AMD EPYC, Intel Xeon)."]}